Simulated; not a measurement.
{"formula": "K2U3Te4O18", "space_group": "P-1", "property": "electric field gradients and quadrupole couplings", "method": {"name": "r²SCAN", "program": "dft", "known_error": "In our tests on 74 crystals, 83 quadrupole couplings of various elements lay typically 10% from the measured ones, and within 25% four times in five, though small ones can be far off."}, "notes": ["The gradients are for atoms at rest. Vzz is the tensor's principal value of largest size. A coupling is the size of eQVzz/h, for the isotope's tabulated quadrupole moment Q (Stone, IAEA, INDC(NDS)-0833, 2021). A site's number counts its element's sites in the structure's order. The gradients are calculated with harder PAW data than usual, which can change the gradients at elements other than U by about a tenth.", "Spin–orbit coupling is left out, which can move the gradients at and beside U and Te. In our tests it moved some heavy elements' by next to nothing, and Bi's in Bi₂Se₃ by over half.", "The remaining notes are on the crystal's structure and ground state.", "The measured crystal that matches it was made under high pressure, and may be only metastable at normal pressure.", "Where empty 5f levels set the gap, that in r²SCAN can be far narrower than a hybrid functional's, and we haven't tested it against measurement.", "With spin–orbit coupling a gap in r²SCAN is usually too narrow, so it needn't be nearer the real one than the gap without."], "caution": "Some of these results are doubtful; see the notes after them.", "structure": {"cell": {"a": 6.879, "b": 7.032, "c": 9.505, "alpha": 73.39, "beta": 80.78, "gamma": 81.97}, "sites": [["K", "2i", 0.4296, 0.2122, 0.1344], ["U", "1a", 0, 0, 0], ["U", "2i", 0.1269, 0.5413, 0.8037], ["Te", "2i", 0.2021, 0.1206, 0.5982], ["Te", "2i", 0.3279, 0.6949, 0.3739], ["O", "2i", 0.0097, 0.3045, 0.0166], ["O", "2i", 0.1071, 0.399, 0.2738], ["O", "2i", 0.104, 0.8785, 0.4001], ["O", "2i", 0.1343, 0.2149, 0.769], ["O", "2i", 0.2171, 0.8605, 0.7174], ["O", "2i", 0.2494, 0.9332, 0.0543], ["O", "2i", 0.3031, 0.5329, 0.5694], ["O", "2i", 0.3662, 0.477, 0.8733], ["O", "2i", 0.4899, 0.887, 0.3797]], "relaxed_in": "r²SCAN", "starting_structure": "a measured one from the Crystallography Open Database"}, "values": {"sites": {"K": {"Vzz_1e21_V_per_m2": -0.86, "asymmetry": 0.8, "isotope": "39K", "quadrupole_coupling_size_MHz": 1.25, "highest_NQR_line_MHz": 0.69}, "U1": {"Vzz_1e21_V_per_m2": -90.2, "asymmetry": 0.37, "Vzz_axis": "at 90° to its shortest bond (to O)"}, "U2": {"Vzz_1e21_V_per_m2": 85.6, "asymmetry": 0.01, "Vzz_axis": "towards a neighbouring O"}, "Te1": {"Vzz_1e21_V_per_m2": -55.3, "asymmetry": 0.41}, "Te2": {"Vzz_1e21_V_per_m2": -47.1, "asymmetry": 0.22}, "O1": {"Vzz_1e21_V_per_m2": -3.69, "asymmetry": 0.22, "isotope": "17O", "quadrupole_coupling_size_MHz": 2.29, "highest_NQR_line_MHz": 0.679}, "O2": {"Vzz_1e21_V_per_m2": 1.4, "asymmetry": 0.18, "isotope": "17O", "quadrupole_coupling_size_MHz": 0.864, "highest_NQR_line_MHz": 0.258}, "O3": {"Vzz_1e21_V_per_m2": 11.9, "asymmetry": 0.52, "isotope": "17O", "quadrupole_coupling_size_MHz": 7.39, "highest_NQR_line_MHz": 2.11}, "O4": {"Vzz_1e21_V_per_m2": 10.7, "asymmetry": 0.46, "isotope": "17O", "quadrupole_coupling_size_MHz": 6.62, "highest_NQR_line_MHz": 1.91}, "O5": {"Vzz_1e21_V_per_m2": 11.6, "asymmetry": 0.13, "isotope": "17O", "quadrupole_coupling_size_MHz": 7.18, "highest_NQR_line_MHz": 2.15}, "O6": {"Vzz_1e21_V_per_m2": -1.69, "asymmetry": 0.83, "isotope": "17O", "quadrupole_coupling_size_MHz": 1.05, "highest_NQR_line_MHz": 0.284}, "O7": {"Vzz_1e21_V_per_m2": 10.2, "asymmetry": 0.06, "isotope": "17O", "quadrupole_coupling_size_MHz": 6.34, "highest_NQR_line_MHz": 1.9}, "O8": {"Vzz_1e21_V_per_m2": 1.36, "asymmetry": 0.44, "isotope": "17O", "quadrupole_coupling_size_MHz": 0.843, "highest_NQR_line_MHz": 0.244}, "O9": {"Vzz_1e21_V_per_m2": 11.6, "asymmetry": 0.35, "isotope": "17O", "quadrupole_coupling_size_MHz": 7.18, "highest_NQR_line_MHz": 2.11}}}, "ground_state": {"method": "r²SCAN", "program": "dft", "energy_above_hull_meV_per_atom": 0, "magnetic_order": "none"}, "notes_on_the_results": {"notes": ["Where the asymmetry is near 1, Vzz's sign and axis say little."]}, "run_times": {"this_property": ["r²SCAN single point with electric field gradients (27 atoms, 96 k-points, 800 eV cutoff): 95 s on 16 vCPUs (AMD EPYC)."]}}